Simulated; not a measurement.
{"formula": "YPt2Al2", "space_group": "I4/mmm", "property": "electric field gradients and quadrupole couplings", "method": {"name": "r²SCAN", "program": "dft", "known_error": "These runs use's own PAW data, which differ from the ground state's."}, "notes": ["The gradients are for atoms at rest. Vzz is the tensor's principal value of largest size. A coupling is the size of eQVzz/h, for the isotope's tabulated quadrupole moment Q (Stone, IAEA, INDC(NDS)-0833, 2021).", "Spin–orbit coupling is left out, which can move the gradients at and beside Pt. In our tests it moved some heavy elements' by next to nothing, and Bi's in Bi₂Se₃ by over half.", "We haven't compared a gradient at Pt with measurement, so the known error doesn't cover it."], "caution": "Some of these results are doubtful; see the notes after them.", "values": {"sites": {"Y": {"Vzz_1e21_V_per_m2": 7.81, "asymmetry": 0.0}, "Pt": {"Vzz_1e21_V_per_m2": -14.3, "asymmetry": 0.0, "Vzz_axis": "along c (towards a neighbouring Pt)"}, "Al": {"Vzz_1e21_V_per_m2": -0.59, "asymmetry": 0.0, "isotope": "27Al", "quadrupole_coupling_size_MHz": 2.09, "highest_NQR_line_MHz": 0.628}}}, "structure": {"cell": {"a": 4.014, "c": 11.451}, "sites": [["Y", "2a", 0, 0, 0], ["Pt", "4e", 0, 0, 0.3817], ["Al", "4d", 0, 0.5, 0.25]], "relaxed_in": "r²SCAN", "starting_structure": "a calculated one from the Open Quantum Materials Database"}, "ground_state": {"method": "r²SCAN", "program": "dft", "energy_above_hull_meV_per_atom": 4, "magnetic_order": "none"}, "notes_on_the_results": {"notes": ["By Löwdin's projections in the DFT code, Pt's d orbitals hold 9.06 electrons, and dxy + dx²−y² − (dxz + dyz)/2 − dz² is +0.04, with z along the axis of Vzz. These counts move charge from anions to cations, so they compare only between sites with like neighbours, and to about 0.03 electron. A positive imbalance makes Vzz more positive, but uneven p orbitals, which aren't counted, often outweigh it.", "The gradient at Pt is what is left of large parts that cancel.", "At Y and Al, a coarser mesh of k-points may change the gradient by up to a quarter, or by 0.04 × 10²¹ V/m² where it is small."]}, "run_times": {"this_property": ["r²SCAN single point with electric field gradients (5 atoms, 4,000 k-points): 50 s on 4 vCPUs (Intel Xeon).", "r²SCAN single point with electric field gradients on a coarser k-mesh as a check (5 atoms, 2,048 k-points): 19 s on 4 vCPUs (Intel Xeon).", "r²SCAN single point (5 atoms, 864 k-points): 7 s on 4 vCPUs (AMD EPYC).", "Together these used 5.1 vCPU-minutes."]}}